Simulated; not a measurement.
{"formula": "Ho2Ni2Pb", "space_group": "Cmmm", "property": "Bader charges", "method": {"name": "r²SCAN, with Bader's analysis of the density", "program": "our DFT code", "known_error": "In our tests on ten compounds of lanthanides with 4f in the core, our DFT code's charge on the lanthanide was 0.03 to 0.08 e higher than VASP's, and no other element's differed by more."}, "notes": ["A Bader charge is not an oxidation state: in a salt it's usually smaller, and in an alloy it also counts how the atoms share the space.", "Our own script averages the atoms' charges, and gives any maximum of the density on a bond between two like atoms of a non-metal or metalloid to those atoms.", "Electrons between the atoms, as in an electride, count as an atom's unless the density has a maximum there.", "The values leave out spin–orbit coupling.", "The remaining notes are on the crystal's structure and ground state.", "Ho is calculated as trivalent, with its 4f electrons held in the core, so their moment and levels are left out. Its PAW file is pslibrary's, regenerated with an added f projector that was set by agreement with VASP.", "The ground state's values with spin–orbit coupling are our DFT code's without it, plus the changes that VASP finds in r²SCAN, since our DFT code can't add it with our PAW files that hold 4f electrons in the core."], "caution": "The crystal's structure or ground state is in some doubt; see the notes after the results.", "values": {"mean_charges_e": {"Ho": 1.48, "Ni": -0.98, "Pb": -1.0}, "mean_basin_volumes_Å3": {"Ho": 16.8, "Ni": 17.7, "Pb": 32.5}}, "structure": {"cell": {"a": 3.942, "b": 14.102, "c": 3.645}, "sites": [["Ho", "4i", 0, 0.1405, 0], ["Ni", "4j", 0, 0.2991, 0.5], ["Pb", "2c", 0.5, 0, 0.5]], "relaxed_in": "r²SCAN", "starting_structure": "a calculated one from the Materials Project"}, "ground_state": {"method": "r²SCAN", "program": "our DFT code", "energy_above_hull_meV_per_atom": 0, "magnetic_order_without_4f_moments": "none"}, "notes_on_the_results": {"notes": ["The remaining notes are on the crystal's structure and ground state.", "Learned potentials relaxed some other structures of this formula and put them higher, and DFT didn't calculate them, so one may still be lower."]}, "run_times": {"this_property": ["Our DFT code, r²SCAN single point with Bader charges (5 atoms, 880 k-points): 20 s on 4 vCPUs (AMD EPYC)."]}}